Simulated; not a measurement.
{"formula": "YHf4Ir5", "space_group": "P4/mmm", "property": "Bader charges", "method": {"name": "r²SCAN, with Bader's analysis of the density", "program": "our DFT code", "known_error": "In our tests on over 100 crystals, our DFT code's and VASP's mean charges of an element differed by 0.01 e in the median, and by about 0.3 e at most, in perchlorates, where our DFT code's match a calculation with all the electrons."}, "notes": ["Sites are numbered by element in the order of the structure's list, and are given only where an element's atoms differ by 0.05 e or more.", "A Bader charge is not an oxidation state: in a salt it's usually smaller, and in an alloy it also counts how the atoms share the space.", "Our own script averages the atoms' charges, and gives any maximum of the density on a bond between two like atoms of a non-metal or metalloid to those atoms.", "Electrons between the atoms, as in an electride, count as an atom's unless the density has a maximum there.", "The values leave out spin–orbit coupling."], "structure": {"cell": {"a": 3.269, "c": 16.931}, "sites": [["Y", "1a", 0, 0, 0], ["Hf", "2g", 0, 0, 0.2102], ["Hf", "2g", 0, 0, 0.4046], ["Ir", "1d", 0.5, 0.5, 0.5], ["Ir", "2h", 0.5, 0.5, 0.1243], ["Ir", "2h", 0.5, 0.5, 0.3123]], "relaxed_in": "r²SCAN", "starting_structure": "a calculated one from the Alexandria database"}, "values": {"mean_charges_e": {"Y": 1.68, "Hf": 1.8, "Ir": -1.78}, "charges_of_unlike_sites_e": {"Ir1": -1.77, "Ir2": -1.83, "Ir3": -1.73}, "mean_basin_volumes_Å3": {"Y": 14.9, "Hf": 12.1, "Ir": 23.5}}, "ground_state": {"method": "r²SCAN", "program": "our DFT code", "energy_above_hull_meV_per_atom": 51, "magnetic_order": "none"}, "run_times": {"this_property": ["Our DFT code, r²SCAN single point with Bader charges (10 atoms, 484 k-points): 24 s on 4 vCPUs (AMD EPYC)."]}}